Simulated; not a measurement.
{"formula": "RbCl", "space_group": "Fm-3m", "property": "relaxed structure and ground state", "method": {"name": "vdW-DF2", "program": "VASP 6.6.1", "in_general": "The crystal is relaxed with density functional theory in VASP, a plane-wave PAW code, using vdW-DF2, a nonlocal van der Waals functional, with spin. DFT starts from a learned potential's guess (PET-MAD or PET-OMat) where that lies near the starting structure, and from the starting structure too where the guess goes far. A few collinear magnetic orders are tried wherever a moment survives, and the relaxation keeps the starting symmetry unless such an order lowers it. All this is at 0 K, for perfectly ordered crystals, without zero-point energy, spin–orbit coupling or a Hubbard U. VASP gives the energies, forces and stresses, and our own optimiser moves the atoms and the cell, with the stress corrected for the finite cutoff."}, "structure": {"cell": {"a": 6.675}, "sites": [["Rb", "4a", 0, 0, 0], ["Cl", "4b", 0.5, 0.5, 0.5]], "relaxed_in": "vdW-DF2", "starting_structure": "a measured one from the Crystallography Open Database", "before_relaxation": {"space_group": "Fm-3m", "cell": {"a": 6.579}, "sites": [["Rb", "4a", 0, 0, 0], ["Cl", "4b", 0.5, 0.5, 0.5]]}}, "values": {"volume_Å3_per_atom": 37.18, "density_g_per_cm3": 2.7, "formation_energy_eV_per_atom": -2.244, "band_gap_eV": 4.47, "least_direct_gap_eV": 4.47, "magnetic_order": "none"}, "measured": ["Measured at an unlisted temperature: a = 6.579 Å (source paper unknown; COD 9009736). That cell is probably in the old kX units, and so may be 0.2% too short. The relaxed volume is 4.4% larger."], "notes_on_the_results": {"notes": ["Relaxed RbCl: space group Fm-3m, 2 atoms in the primitive cell, 37.18 Å³ per atom, 2.70 g/cm³", "Neighbours: Rb has 6 Cl at 3.34 Å [RbCl₆ octahedron]. Cl has 6 Rb at 3.34 Å.", "Formation energy: −2.244 eV per atom, from bcc Rb (space group Im-3m) and Cl₂ molecules.", "Magnetism: no moments survive from a start with parallel spins.", "Band gap (vdW-DF2): 4.47 eV, direct, at Γ."]}, "run_times": {"this_calculation": ["VASP, vdW-DF2 single point (2 atoms, 4×4×4 k-mesh, spin-polarised, light settings): 14 s on 16 vCPUs (AMD EPYC).", "The learned potential PET-OMat, finite-difference Hessian to precondition DFT's relaxation, 2 runs (2 atoms): 8 to 11 s each on 4 vCPUs (AMD EPYC).", "VASP, vdW-DF2 relaxation, 2 runs (2 atoms): 40 s (7×7×7 k-mesh, 3 steps) and 1.8 min (4×4×4 k-mesh, 4 steps) on 16 vCPUs.", "VASP, vdW-DF2 single point with band energies (2 atoms, 5×5×5 k-mesh, bands at 49 k-points): 21 s on 16 vCPUs (AMD EPYC).", "Together these used 50 vCPU-minutes."]}}